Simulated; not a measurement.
{"formula": "PtS2", "space_group": "P-3m1", "property": "core-level binding energy in X-ray photoemission", "of": {"line": "Pt 4f7/2"}, "method": {"name": "HSE06 without the valence electrons' spin–orbit coupling, with a core electron taken out of one atom in a supercell of 54 atoms, and the valence electrons relaxed (ΔSCF)", "program": "dft", "known_error": "In our tests without moments, this calculation in HSE06 put 15 measured lines of elements past Ti too low by 0.4 to 2.8 eV, so only differences between one element's crystals should be set against measurements."}, "notes": ["The hole leaves the supercell charged. The DFT code adds 0.14 eV for its periodic images, with the electrons' permittivity of 9.9 to 17.4 that it gives in r²SCAN.", "Counted from the valence band's top, an energy tells as much of that top as of the atom's charge, and a spectrum that is counted from the Fermi level would lie higher.", "The energies are the calculation's own, with no measured line to set their scale. In the supercell, the DFT code's search for a lower state of the electrons was off. Satellites, vibrations and surfaces are left out."], "caution": "The crystal's structure or ground state is in some doubt; see the notes after the results.", "values": {"binding_energy_from_the_valence_band_top_eV": 72.02, "counted_from": "the valence band's top"}, "structure": {"cell": {"a": 3.552, "c": 5.127}, "sites": [["Pt", "1a", 0, 0, 0], ["S", "2d", "1/3", "2/3", 0.2391]], "relaxed_in": "r²SCAN+rVV10", "starting_structure": "a measured one from the Crystallography Open Database"}, "ground_state": {"method": "r²SCAN+rVV10", "program": "dft", "energy_above_hull_meV_per_atom": 0, "magnetic_order": "none"}, "notes_on_the_results": {"notes": ["The same calculation in plain r²SCAN gives 72.99 eV. Part of that difference is the core's own, and alike in all of the element's crystals.", "The remaining notes are on the crystal's structure and ground state.", "At its size, the gap in r²SCAN+rVV10 is typically 20 to 40% too narrow, by our tests, and can be under half the real one."]}, "run_times": {"this_property": ["HSE06 single point (3 atoms, 144 k-points): 7 s on 16 vCPUs (AMD EPYC).", "r²SCAN DFPT permittivity and Born charges with their ground state (3 atoms, 700 k-points, 700-point k-mesh for the density and further k-points of its own for the field's response): 20 s on 4 vCPUs (AMD EPYC).", "pydefect, image-charge correction: 1 s on 4 vCPUs (Intel Xeon).", "HSE06 ΔSCF core-level binding energy from a ground state and a spin-polarised core-hole run (54 atoms, 2×2×2 k-mesh): 11 min on 32 vCPUs (AMD EPYC).", "r²SCAN+rVV10 single point (3 atoms, 144 k-points): 4 s on 4 vCPUs (AMD EPYC).", "r²SCAN single point (3 atoms, 144 k-points): 9 s on 4 vCPUs (Intel Xeon).", "r²SCAN ΔSCF core-level binding energy from a ground state and a spin-polarised core-hole run (54 atoms, 2×2×2 k-mesh): 29 s on 16 vCPUs (AMD EPYC).", "Together these used 6.0 vCPU-hours."]}}